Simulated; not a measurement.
{"subject": "A step of wet etching: the Al–O bond of Al(OH)₂(H₂O)–OSi(OH)₃, attacked in water by HCl, with 3 further water molecules", "context": "The cluster is a free molecule that stands for one site of a silicate of Al, with no lattice to hold it. A metal starts with at most four neighbours here, fewer than it has in many solids, and so may react far more easily than its film. Its levels include its uptake of water, which is taken to be fast, so they aren't like for like with a nonmetal's. It can take up only the case's own few waters, which it shares with any second metal, so it may still have too few. The etchant is met in hydrochloric acid and the SC-2 clean. Clusters and etchants are crossed systematically, so this needn't be a workable etch, and one step's rate isn't a film's etch rate.", "cluster_smiles": "O[Si](O)(O)[O:2][Al:1]([OH])([OH])<-[OH2]", "etchant_smiles": "[ClH:3]", "numbered_atoms": "1 is the centre, 2 leaves it, and 3 or an atom like it attacks. Protons on N, O, S and halogens are free to move, so the names are of the starting forms.", "total_charge": 0, "method": {"search": "A learned potential (OrbMol-v2), with a correction for the solvent that we fitted to DFT, searched at random for the complexes, intermediates and saddles, with protons passing directly or by way of the other molecules. It kept only paths on which the named etchant breaks the named bond, though a water may bind the centre too, and which leave the cluster's other bonds whole. So an attack by another of the molecules, on another bond or on a capping group may be faster. It also left out structures with a further bridge to a metal, which can be much lower. Most of that search ran on a quicker network that we taught to copy the potential, which then refined the lowest. A second search tried more of the waters on each metal, and other ways of sharing them and their protons, at the minima and saddles of the likelier paths, and a third did so again at those that then seemed to decide the barrier. DFT converged those that seemed clearly lower, and ωB97M-V chose among them. B3LYP-D4 binds each of a metal's ligands about 10 kJ/mol more weakly than ωB97M-V. That, and its liking for H₃O⁺, were then allowed for in choosing those forms, the paths and the side wells. All structures are closed shells, so no path by way of radicals, or of the solid's own electrons and holes, was searched.", "structures_and_vibrations": "B3LYP-D4 in PySCF, in a C-PCM continuum of water with SMD's radii (but at least 2 Å for metals), then converged the lowest candidates, followed each saddle downhill to both its ends by relaxations in short steps, and gave the vibrations, by differences of its forces. Its basis is def2-SVP on H to F, and def2-TZVP on heavier atoms without the main groups' f functions, with diffuse functions on N, chalcogens and halogens. Every structure, vibration and energy here is from DFT or beyond. ", "energies": "Final energies are single points by PySCF, in the def2-TZVPD basis with density fitting, in SMD's continuum of water at 25 °C, with SMD18's radii for Br and I and at least 2 Å for each metal. Elements past Kr have def2's scalar-relativistic core potentials, and there is no other relativity, no spin–orbit coupling and no counterpoise correction. The second continuum is C-PCM, with 1.2 times the van der Waals radii (1.32 Å for H, and at least 2.4 Å for metals) and no surface tensions. The values in a vacuum are on the same structures. There most ions with two or more negative charges don't bind their last electrons, which only the basis holds in. CCSD(T) is a composite estimate of its basis limit in a vacuum, with ωB97M-V's solvation energy added: Hartree–Fock in quadruple zeta, MP2's correlation extrapolated from triple and quadruple zeta (both by PySCF), and Psi4's DLPNO-CCSD(T) less its local MP2 in triple zeta, with its normal cut-offs, but for a tight one on pairs and looser ones on triples. The bases are jun-cc-pV(n+d)Z for H, B to F and Al to Cl, cc-pwCVnZ for the d block, and aug-cc-pwCVnZ less its highest diffuse shell for the heavier p block, with core potentials from Cu on. The d block's outer cores and the heavier p block's d shells are correlated, and other cores are frozen. On 14 small reactions of ours, the local approximation was 0.014 eV (0.6% of their mean size) from canonical CCSD(T) on average, and at most 0.04 eV (3%), and bound every complex a little too weakly.", "charges_and_bond_orders": "Charges, Wiberg's bond orders (both in intrinsic atomic orbitals) and frontier levels are ωB97M-V's in SMD. Atoms are numbered by their lines in that point's own structure, and angles are in degrees.", "free_energies": "A free energy adds to each method's energy the zero-point and thermal terms of a rigid rotor and harmonic oscillator, with Grimme's free-rotor entropy for soft modes, at 1 mol/L. Each state is the lowest arrangement that was found for it, with no symmetry number or entropy of conformers, so values are for one bond. Changes of conformer and of hydrogen bonds, the moves of protons away from an intermediate's centre or within the reactants' and products' complexes, and a metal's uptake of water are all taken to be fast.", "barriers_and_rates": "The barrier is the largest rise in free energy along the path, from the separate reactants, their complex, or any intermediate that is reached before that rise's top. B3LYP-D4, with estimated thermal terms, judges which minima off the path are so reached. But where such a minimum seemed deep enough to raise the barrier, and its way in lay within about 30 kJ/mol of that top, ωB97M-V at 25 °C settles it for all methods. Every method's barrier is along the path that is lowest by ωB97M-V, which needn't be its own lowest. Rates are Eyring's, with no tunnelling or recrossing. The continuum is that of pure water at 25 °C at every temperature, which is a rough stand-in for a hot or concentrated bath, and its own entropy is counted in the energy. Bringing molecules together costs a gas's entropy here, so a barrier from the separate reactants probably grows too fast with temperature, by roughly 15 kJ/mol in 100 K, and these rates give no reliable activation energy."}, "known_errors": "These calculations missed their check against measurements, in every method. On 31 measured rates of molecules in water, ωB97M-V's barriers are 13 kJ/mol (17%) off on average, which is over a hundredfold in rate. It orders 49 of 53 clearly different pairs of molecules' rates rightly, but its differences are about as far off as the measured ones are large. Against 19 etch rates of Si, Ge and their compounds, each taken as one site's barrier, it's 27 kJ/mol (30%) off, and orders only 16 of 21 clear pairs rightly, so it doesn't predict selectivities. Its 22 activation energies are 30 kJ/mol (51%) too low on average. No molecule tested an oxidation, fluoride's attack on Si, or any bond of Si or Ge but Si–O, and nothing tested HfO₂, ZrO₂, a low-k film or any III–V compound but AlN. For metals, ωB97M-V's barriers are 15 kJ/mol (29%) too low on average for eight exchanges on dissolved Al and Ga. Against nine etch rates of metals' oxides they are 44 (54%) too low, and order only 8 of 14 clear pairs rightly. In our own tests, three new searches in place of the one, with an earlier and less thorough way of following them up, moved 102 barriers by 4 kJ/mol (6%) on average, 13 of them by over 10, and by at most 26. Converging and vibrating the structures again in a triple-zeta basis on every atom moved 21 smaller cases' barriers by 1.2 kJ/mol (1.4%) on average, and by at most 4. The forces leave out the grid's response. Adding it, on a finer grid, moved 34 structures' free energies by 0.3 kJ/mol on average (0.4% of a typical barrier), and by at most 3.", "separate_reactants": {"about": "The zero of every level is the cluster alone at 1 mol/L, and the etchant together with its waters at 1 mol/L, each in the continuum. That leaves out the coming together of Cl⁻ and H₃O⁺ from a dilute bath, whose free energy is +22 kJ/mol by ωB97M-V at 1 mol/L, from three waters round each. Its metal has taken up no more water there, so the other levels include any that it then binds.", "cluster": {"centre": "Al2", "centre's_charge": 1.58, "centre's_neighbours": [{"atoms": "Al2–O5", "group": "O(Si), which leaves", "length_ang": 1.746, "bond_order": 0.56, "charge": -1.08, "hydrogen_bonds_accepted": 0}, {"atoms": "Al2–O1", "group": "OH", "length_ang": 1.735, "bond_order": 0.66, "charge": -0.99, "hydrogen_bonds_accepted": 0, "angle_from_the_leaving_atom": 117}, {"atoms": "Al2–O3", "group": "OH", "length_ang": 1.735, "bond_order": 0.66, "charge": -0.99, "hydrogen_bonds_accepted": 0, "angle_from_the_leaving_atom": 111}, {"atoms": "Al2–O4", "group": "OH₂", "length_ang": 1.889, "bond_order": 0.37, "charge": -0.72, "hydrogen_bonds_accepted": 0, "angle_from_the_leaving_atom": 98}], "highest_filled_eV": -10.998, "lowest_empty_eV": 0.437}, "etchant_with_its_waters": {"molecules": "Cl⁻ + H₃O⁺ + 2 H₂O", "highest_filled_eV": -9.665}}, "mechanism": "binding first: the metal takes a new group, beside its waters or in place of one, and the bond breaks afterwards", "lowest_path_found": [{"point": "the reactants' complex", "molecules": "AlSiH₁₂O₉⁺ + Cl⁻ + H₂O", "free_energy_at_25_C_kJ_per_mol": {"ωB97M-V": -48.0, "PBE0-D3(BJ)": -35.4, "r²SCAN-D4": -43.3, "LC-ωPBE-D3(BJ)": -43.1, "CCSD(T)": -46.2, "ωB97M-V in C-PCM": -55.7}, "energy_without_thermal_terms_by_ωB97M-V_kJ_per_mol": -117.0, "centre": "Al6", "centre's_charge": 1.46, "centre's_neighbours": [{"atoms": "Al6–O5", "group": "O(Si), which leaves", "length_ang": 1.797, "bond_order": 0.5, "charge": -1.08, "hydrogen_bonds_accepted": 0}, {"atoms": "Al6–O7", "group": "OH₂", "length_ang": 1.948, "bond_order": 0.35, "charge": -0.72, "hydrogen_bonds_accepted": 0, "angle_from_the_leaving_atom": 89}, {"atoms": "Al6–O8", "group": "OH", "length_ang": 1.793, "bond_order": 0.57, "charge": -1.01, "hydrogen_bonds_accepted": 0, "angle_from_the_leaving_atom": 178}, {"atoms": "Al6–O9", "group": "OH₂", "length_ang": 1.978, "bond_order": 0.33, "charge": -0.7, "hydrogen_bonds_accepted": 0, "angle_from_the_leaving_atom": 91}, {"atoms": "Al6–O11", "group": "OH₂", "length_ang": 2.011, "bond_order": 0.3, "charge": -0.69, "hydrogen_bonds_accepted": 0, "angle_from_the_leaving_atom": 87}, {"atoms": "Al6–O13", "group": "OH₂", "length_ang": 2.002, "bond_order": 0.32, "charge": -0.71, "hydrogen_bonds_accepted": 0, "angle_from_the_leaving_atom": 90}]}, {"point": "saddle 1", "what": "Between the two ends of its descents, Al6–Cl10 forms.", "unstable_mode_per_cm": "78i", "that_mode_mostly_changes": ["Al6–Cl10"], "free_energy_at_25_C_kJ_per_mol": {"ωB97M-V": -20.7, "PBE0-D3(BJ)": -18.1, "r²SCAN-D4": -17.0, "LC-ωPBE-D3(BJ)": -17.9, "CCSD(T)": -19.1, "ωB97M-V in C-PCM": -27.8}, "energy_without_thermal_terms_by_ωB97M-V_kJ_per_mol": -82.6, "centre": "Al6", "centre's_charge": 1.48, "centre's_neighbours": [{"atoms": "Al6–O5", "group": "O(Si), which leaves", "length_ang": 1.731, "bond_order": 0.58, "charge": -1.07, "hydrogen_bonds_accepted": 0}, {"atoms": "Al6–O7", "group": "OH", "length_ang": 1.73, "bond_order": 0.67, "charge": -0.98, "hydrogen_bonds_accepted": 0, "angle_from_the_leaving_atom": 123}, {"atoms": "Al6–O8", "group": "OH₂", "length_ang": 1.841, "bond_order": 0.42, "charge": -0.74, "hydrogen_bonds_accepted": 0, "angle_from_the_leaving_atom": 115}, {"atoms": "Al6–O9", "group": "OH₂", "length_ang": 1.856, "bond_order": 0.4, "charge": -0.75, "hydrogen_bonds_accepted": 0, "angle_from_the_leaving_atom": 99}, {"atoms": "Al6–Cl10", "group": "Cl", "length_ang": 2.929, "bond_order": 0.26, "charge": -0.7, "hydrogen_bonds_accepted": 1, "angle_from_the_leaving_atom": 86}], "other_imaginary_modes_counted_as_real_per_cm": ["42i"]}, {"point": "intermediate 1", "what": "an intermediate with the bond whole, and a new group other than water on the metal", "molecules": "AlSiH₆O₆Cl + 4 H₂O", "free_energy_at_25_C_kJ_per_mol": {"ωB97M-V": -29.9, "PBE0-D3(BJ)": -35.4, "r²SCAN-D4": -30.9, "LC-ωPBE-D3(BJ)": -33.4, "CCSD(T)": -33.3, "ωB97M-V in C-PCM": -39.3}, "energy_without_thermal_terms_by_ωB97M-V_kJ_per_mol": -91.4, "centre": "Al6", "centre's_charge": 1.41, "centre's_neighbours": [{"atoms": "Al6–O5", "group": "O(Si), which leaves", "length_ang": 1.727, "bond_order": 0.59, "charge": -1.07, "hydrogen_bonds_accepted": 0}, {"atoms": "Al6–O7", "group": "OH₂", "length_ang": 1.822, "bond_order": 0.44, "charge": -0.77, "hydrogen_bonds_accepted": 0, "angle_from_the_leaving_atom": 110}, {"atoms": "Al6–O8", "group": "OH", "length_ang": 1.748, "bond_order": 0.6, "charge": -0.94, "hydrogen_bonds_accepted": 1, "angle_from_the_leaving_atom": 109}, {"atoms": "Al6–Cl10", "group": "Cl", "length_ang": 2.164, "bond_order": 0.81, "charge": -0.47, "hydrogen_bonds_accepted": 0, "angle_from_the_leaving_atom": 111}], "imaginary_modes_counted_as_real_per_cm": ["7i"]}, {"point": "saddle 2", "what": "Between the two ends of its descents, H21 moves from O13 to O5.", "unstable_mode_per_cm": "595i", "that_mode_mostly_changes": ["O5–H21", "O13–H21"], "free_energy_at_25_C_kJ_per_mol": {"ωB97M-V": 6.4, "PBE0-D3(BJ)": 4.3, "r²SCAN-D4": -0.8, "LC-ωPBE-D3(BJ)": 5.1, "CCSD(T)": 10.7, "ωB97M-V in C-PCM": -2.9}, "energy_without_thermal_terms_by_ωB97M-V_kJ_per_mol": -58.3, "centre": "Al6", "centre's_charge": 1.38, "centre's_neighbours": [{"atoms": "Al6–O5", "group": "O(Si), which leaves", "length_ang": 1.918, "bond_order": 0.37, "charge": -0.96, "hydrogen_bonds_accepted": 1}, {"atoms": "Al6–O7", "group": "OH", "length_ang": 1.776, "bond_order": 0.57, "charge": -0.94, "hydrogen_bonds_accepted": 1, "angle_from_the_leaving_atom": 92}, {"atoms": "Al6–O8", "group": "OH", "length_ang": 1.774, "bond_order": 0.58, "charge": -0.93, "hydrogen_bonds_accepted": 1, "angle_from_the_leaving_atom": 92}, {"atoms": "Al6–O9", "group": "OH₂", "length_ang": 1.876, "bond_order": 0.4, "charge": -0.72, "hydrogen_bonds_accepted": 0, "angle_from_the_leaving_atom": 87}, {"atoms": "Al6–Cl10", "group": "Cl", "length_ang": 2.402, "bond_order": 0.56, "charge": -0.61, "hydrogen_bonds_accepted": 0, "angle_from_the_leaving_atom": 172}], "other_changing_bonds": [{"atoms": "O5–H21", "length_ang": 1.225, "bond_order": 0.39}, {"atoms": "O13–H21", "length_ang": 1.198, "bond_order": 0.43}]}, {"point": "intermediate 2", "what": "an intermediate with the bond whole, and a new group other than water on the metal", "molecules": "AlSiH₈O₇Cl + 3 H₂O", "free_energy_at_25_C_kJ_per_mol": {"ωB97M-V": 1.5, "PBE0-D3(BJ)": 1.6, "r²SCAN-D4": 0.6, "LC-ωPBE-D3(BJ)": 1.3, "CCSD(T)": 2.9, "ωB97M-V in C-PCM": -15.0}, "energy_without_thermal_terms_by_ωB97M-V_kJ_per_mol": -68.7, "centre": "Al6", "centre's_charge": 1.38, "centre's_neighbours": [{"atoms": "Al6–O5", "group": "OH(Si), which leaves", "length_ang": 2.016, "bond_order": 0.3, "charge": -0.87, "hydrogen_bonds_accepted": 0}, {"atoms": "Al6–O7", "group": "OH", "length_ang": 1.77, "bond_order": 0.58, "charge": -0.94, "hydrogen_bonds_accepted": 1, "angle_from_the_leaving_atom": 87}, {"atoms": "Al6–O8", "group": "OH", "length_ang": 1.772, "bond_order": 0.57, "charge": -0.94, "hydrogen_bonds_accepted": 1, "angle_from_the_leaving_atom": 87}, {"atoms": "Al6–O9", "group": "OH₂", "length_ang": 1.867, "bond_order": 0.4, "charge": -0.73, "hydrogen_bonds_accepted": 0, "angle_from_the_leaving_atom": 85}, {"atoms": "Al6–Cl10", "group": "Cl", "length_ang": 2.324, "bond_order": 0.63, "charge": -0.57, "hydrogen_bonds_accepted": 0, "angle_from_the_leaving_atom": 174}]}, {"point": "saddle 3", "what": "Between the two ends of its descents, Al6–O5 breaks.", "unstable_mode_per_cm": "85i", "that_mode_mostly_changes": ["O5–Al6"], "free_energy_at_25_C_kJ_per_mol": {"ωB97M-V": 12.3, "PBE0-D3(BJ)": 15.1, "r²SCAN-D4": 13.1, "LC-ωPBE-D3(BJ)": 14.8, "CCSD(T)": 15.4, "ωB97M-V in C-PCM": 1.4}, "energy_without_thermal_terms_by_ωB97M-V_kJ_per_mol": -62.0, "centre": "Al6", "centre's_charge": 1.38, "centre's_neighbours": [{"atoms": "Al6–O5", "group": "OH(Si), which leaves", "length_ang": 2.448, "bond_order": 0.16, "charge": -0.87, "hydrogen_bonds_accepted": 0}, {"atoms": "Al6–O7", "group": "OH", "length_ang": 1.763, "bond_order": 0.58, "charge": -0.93, "hydrogen_bonds_accepted": 1, "angle_from_the_leaving_atom": 78}, {"atoms": "Al6–O8", "group": "OH", "length_ang": 1.755, "bond_order": 0.6, "charge": -0.94, "hydrogen_bonds_accepted": 1, "angle_from_the_leaving_atom": 79}, {"atoms": "Al6–O9", "group": "OH₂", "length_ang": 1.841, "bond_order": 0.42, "charge": -0.75, "hydrogen_bonds_accepted": 0, "angle_from_the_leaving_atom": 83}, {"atoms": "Al6–Cl10", "group": "Cl", "length_ang": 2.244, "bond_order": 0.71, "charge": -0.53, "hydrogen_bonds_accepted": 0, "angle_from_the_leaving_atom": 178}]}, {"point": "the products' complex", "molecules": "SiH₄O₄ + AlH₄O₃Cl + 3 H₂O", "free_energy_at_25_C_kJ_per_mol": {"ωB97M-V": -8.8, "PBE0-D3(BJ)": -15.3, "r²SCAN-D4": -12.5, "LC-ωPBE-D3(BJ)": -10.6, "CCSD(T)": -9.6, "ωB97M-V in C-PCM": -13.3}, "energy_without_thermal_terms_by_ωB97M-V_kJ_per_mol": -77.2, "centre": "Al6", "centre's_charge": 1.42, "centre's_neighbours": [{"atoms": "Al6–O5", "group": "OH(Si), which leaves", "length_ang": 4.37, "bond_order": 0, "charge": -0.94, "hydrogen_bonds_accepted": 0}, {"atoms": "Al6–O7", "group": "OH", "length_ang": 1.745, "bond_order": 0.6, "charge": -0.93, "hydrogen_bonds_accepted": 1}, {"atoms": "Al6–O8", "group": "OH", "length_ang": 1.745, "bond_order": 0.6, "charge": -0.94, "hydrogen_bonds_accepted": 1}, {"atoms": "Al6–O9", "group": "OH₂", "length_ang": 1.825, "bond_order": 0.43, "charge": -0.76, "hydrogen_bonds_accepted": 0}, {"atoms": "Al6–Cl10", "group": "Cl", "length_ang": 2.169, "bond_order": 0.8, "charge": -0.48, "hydrogen_bonds_accepted": 0}]}], "barrier": {"at_25_C_kJ_per_mol": {"ωB97M-V": 60.3, "PBE0-D3(BJ)": 50.4, "r²SCAN-D4": 56.4, "LC-ωPBE-D3(BJ)": 57.8, "CCSD(T)": 61.6, "ωB97M-V in C-PCM": 57.1}, "range_over_the_methods_kJ_per_mol": 11.2, "that_range_as_percent_of_ωB97M-V's_barrier": 19, "by_ωB97M-V_it_runs": "from the reactants' complex to saddle 3", "its_parts_by_ωB97M-V_kJ_per_mol": {"energy_in_a_vacuum": 4.6, "the_continuum": 50.4, "zero_point_energy": 0.4, "thermal_enthalpy": -5.1, "minus_T_times_entropy": 9.9}, "the_same_rise_by_the_structures'_B3LYP-D4_kJ_per_mol": 49.2}, "rates": [{"celsius": 25, "barrier_by_ωB97M-V_kJ_per_mol": 60.3, "log10_of_the_rate_per_second_with_1_mol_per_L_of_etchant_with_its_parts_together": {"ωB97M-V": 2.2, "PBE0-D3(BJ)": 4.0, "r²SCAN-D4": 2.9, "LC-ωPBE-D3(BJ)": 2.7, "CCSD(T)": 2.0, "ωB97M-V in C-PCM": 2.8}}, {"celsius": 80, "barrier_by_ωB97M-V_kJ_per_mol": 61.9, "log10_of_the_rate_per_second_with_1_mol_per_L_of_etchant_with_its_parts_together": {"ωB97M-V": 3.7, "PBE0-D3(BJ)": 5.1, "r²SCAN-D4": 4.3, "LC-ωPBE-D3(BJ)": 4.1, "CCSD(T)": 3.5, "ωB97M-V in C-PCM": 4.2}}], "net_reaction": {"about": "That bond's reaction with the neutral reagent, between separate molecules in the continuum with no explicit water, each at 1 mol/L but for water, which is pure. Against eight measured equilibria, ωB97M-V's net reactions are 28 kJ/mol (109%) too favourable for the four in which HF replaces a borate's OH, and 6 (47%) off on average for the rest.", "smiles": "Cl + [OH][Al]([OH])(<-[OH2])[O][Si](O)(O)O >> O[Si](O)(O)O + [OH][Al]([OH])(<-[OH2])[Cl]", "free_energy_at_25_C_kJ_per_mol": {"ωB97M-V": -21.6, "PBE0-D3(BJ)": -23.4, "r²SCAN-D4": -20.1, "LC-ωPBE-D3(BJ)": -21.4, "CCSD(T)": -20.6, "ωB97M-V in C-PCM": -11.7}, "energy_without_thermal_terms_by_ωB97M-V_kJ_per_mol": -13.1}, "starts_in_the_search": 11296, "series": ["M(OH)₂(H₂O)–OSi(OH)₃, in which what changes is the element M", "Al(OH)₂(H₂O)–OSi(OH)₃ with each etchant"], "structures_ang": {"the separate cluster": ["O 0.134 1.216 2.750", "Al 0.740 0.417 1.334", "O 2.472 0.324 1.316", "O 0.028 -1.332 1.302", "O 0.112 0.955 -0.204", "Si -0.574 0.390 -1.535", "O 0.335 0.539 -2.889", "O -0.872 -1.205 -1.175", "O -1.940 1.174 -1.977", "H -0.822 1.285 2.871", "H 2.945 0.291 2.158", "H -0.344 -1.583 0.410", "H 0.518 -2.089 1.665", "H 1.223 0.153 -2.888", "H -1.303 -1.795 -1.811", "H -2.653 1.261 -1.327"], "the reactants' complex": ["O 0.693 -0.803 -3.298", "Si -0.246 -0.129 -2.125", "O -1.700 -0.820 -2.420", "O -0.299 1.524 -2.340", "O 0.282 -0.317 -0.640", "Al 0.712 0.491 0.906", "O 0.523 -1.215 1.826", "O 1.199 1.247 2.458", "O -1.185 0.954 1.224", "Cl -3.507 -0.700 0.105", "O 2.633 0.081 0.475", "O -1.390 -2.824 1.006", "O 0.939 2.221 -0.077", "H 1.605 -0.486 -3.376", "H -2.343 -0.792 -1.671", "H -0.489 1.905 -3.210", "H 0.482 -1.178 2.794", "H 1.677 2.084 2.411", "H -1.931 0.398 0.871", "H -1.416 1.198 2.134", "H -2.106 -2.225 0.683", "H 3.236 -0.037 1.227", "H 2.788 -0.664 -0.128", "H -1.102 -3.315 0.220", "H -0.200 -1.844 1.515", "H 0.488 2.221 -0.960", "H 0.659 3.025 0.387"], "saddle 1": ["O 0.569 0.482 4.091", "Si -0.098 -0.122 2.716", "O -0.630 -1.614 3.127", "O -1.353 0.857 2.251", "O 0.906 -0.171 1.474", "Al 1.168 -0.772 -0.128", "O 2.692 -1.382 -0.671", "O -0.324 -1.479 -0.943", "O 1.107 0.842 -1.041", "Cl 0.759 -3.431 1.031", "O -2.252 0.063 -1.566", "O -1.070 2.094 -0.171", "O 1.107 0.766 -3.661", "H 0.799 1.423 4.111", "H -0.278 -2.328 2.541", "H -2.028 1.110 2.899", "H 2.917 -2.276 -0.381", "H -1.128 -0.891 -1.215", "H 1.126 0.826 -2.047", "H 0.347 1.429 -0.756", "H -0.618 -2.324 -0.549", "H -1.949 0.911 -1.158", "H -2.290 0.230 -2.521", "H -1.224 3.051 -0.169", "H -1.213 1.778 0.755", "H 1.016 -0.150 -3.968", "H 1.940 1.076 -4.053"], "intermediate 1": ["O 0.736 2.728 2.317", "Si 0.686 1.708 1.028", "O 1.806 0.539 1.372", "O 1.097 2.575 -0.294", "O -0.715 0.954 0.868", "Al -1.758 -0.065 -0.058", "O -0.822 -1.505 -0.666", "O -2.306 0.821 -1.462", "O 0.025 -3.261 1.003", "Cl -3.344 -0.874 1.173", "O 1.041 -0.841 -2.348", "O -0.017 1.659 -2.591", "O 1.103 -1.661 2.887", "H 0.287 3.583 2.238", "H 2.727 0.808 1.510", "H 0.744 0.073 -2.582", "H -0.493 -2.222 -0.014", "H -0.942 1.425 -2.300", "H -0.710 -3.768 1.383", "H 0.393 -2.720 1.753", "H -2.930 0.396 -2.067", "H -0.083 -1.313 -1.339", "H 1.028 -1.340 -3.178", "H -0.099 2.220 -3.376", "H 0.734 2.286 -1.170", "H 1.361 -0.855 2.382", "H 0.451 -1.353 3.535"], "saddle 2": ["O 0.865 0.919 2.997", "Si -0.274 1.219 1.878", "O -0.014 2.597 1.011", "O -1.738 1.429 2.579", "O -0.269 0.019 0.762", "Al 1.056 -1.253 0.211", "O -0.149 -2.551 0.066", "O 2.019 -0.964 1.673", "O 1.303 -0.174 -1.303", "Cl 2.787 -2.622 -0.738", "O 0.032 2.071 -1.694", "O -1.941 -2.117 -1.861", "O -1.960 0.307 -0.946", "H 1.486 0.198 2.668", "H -0.122 3.464 1.430", "H -2.027 0.793 3.251", "H 0.248 -3.409 -0.139", "H 2.892 -1.377 1.710", "H 0.860 0.711 -1.507", "H 1.965 -0.393 -1.977", "H -1.149 0.138 -0.081", "H 0.359 2.734 -2.321", "H 0.048 2.485 -0.801", "H -1.504 -2.227 -2.720", "H -1.249 -2.355 -1.176", "H -1.508 0.943 -1.543", "H -2.014 -0.584 -1.429"], "intermediate 2": ["O -0.533 2.186 1.534", "Si -0.523 0.638 2.021", "O -1.996 0.419 2.693", "O 0.694 0.251 3.019", "O -0.319 -0.366 0.696", "Al 1.198 -1.530 0.059", "O 0.000 -2.401 -0.912", "O 1.572 -1.838 1.763", "O 1.900 0.047 -0.650", "Cl 3.042 -2.671 -0.775", "O -1.380 1.625 -2.526", "O 0.630 2.274 -0.909", "O -1.995 -0.749 -1.269", "H -0.072 2.374 0.677", "H -2.142 -0.370 3.237", "H 1.173 -0.581 2.711", "H 0.357 -3.060 -1.521", "H 2.403 -2.301 1.937", "H 2.700 0.020 -1.198", "H 1.422 0.938 -0.780", "H -1.076 -0.394 0.032", "H -2.143 2.220 -2.457", "H -1.682 0.771 -2.137", "H -0.121 2.112 -1.553", "H 1.145 3.019 -1.257", "H -1.374 -1.528 -1.348", "H -2.879 -1.105 -1.088"], "saddle 3": ["O -0.953 1.212 1.999", "Si -0.520 -0.359 1.933", "O 1.067 -0.617 2.214", "O -1.348 -1.163 3.091", "O -0.756 -0.943 0.408", "Al 1.015 -1.077 -1.277", "O 1.721 -1.963 0.075", "O -0.397 -1.515 -2.223", "O 1.113 0.740 -0.995", "Cl 2.653 -1.284 -2.796", "O -1.128 2.061 -0.629", "O 2.640 1.401 1.010", "O -2.514 -0.107 -1.468", "H -1.007 1.687 1.137", "H 1.472 -1.200 1.498", "H -2.283 -0.947 3.229", "H 2.619 -2.293 -0.064", "H -1.849 -0.656 -1.967", "H 0.275 1.292 -0.924", "H 1.747 1.067 -0.274", "H -0.222 -1.732 -3.149", "H -1.274 2.936 -1.019", "H -1.800 1.450 -1.019", "H -1.578 -0.694 -0.079", "H 2.187 0.823 1.662", "H -3.396 -0.425 -1.710", "H 2.516 2.306 1.336"], "the products' complex": ["O -0.988 1.200 2.001", "Si -0.771 -0.416 2.154", "O 0.793 -0.838 1.924", "O -1.076 -0.811 3.715", "O -1.763 -1.260 1.171", "Al 1.424 -0.769 -1.778", "O 1.444 -1.829 -0.393", "O -0.001 -0.997 -2.759", "O 1.365 0.906 -1.055", "Cl 3.257 -0.871 -2.933", "O -1.011 1.912 -0.650", "O 2.549 1.154 1.231", "O -2.184 -0.385 -1.357", "H -1.006 1.574 1.089", "H 1.031 -1.290 1.054", "H -1.916 -0.524 4.104", "H 1.491 -2.788 -0.506", "H -3.015 -0.586 -1.812", "H 0.462 1.349 -0.957", "H 1.871 1.072 -0.185", "H -0.024 -0.631 -3.654", "H -1.292 2.754 -1.040", "H -1.614 1.207 -1.003", "H -1.932 -0.956 0.242", "H 1.965 0.499 1.685", "H -1.441 -0.679 -1.958", "H 2.383 2.002 1.672"]}, "run_times": ["search by a learned potential (OrbMol-v2) plus a model of solvation (27 atoms): 729 s on 32 vCPUs (AMD EPYC).", "convergence of saddles, with the descents to their ends, by B3LYP-D4 in C-PCM water, in PySCF, 4 runs (27 atoms): 244 to 961 s each on 16 vCPUs (AMD EPYC, Intel Xeon).", "relaxation of the lowest candidates by B3LYP-D4 in C-PCM water, in PySCF, 5 runs (27 atoms): 152 to 560 s each on 16 vCPUs (AMD EPYC, Intel Xeon).", "search by a learned potential (OrbMol-v2) plus a model of solvation, 6 runs (11 to 27 atoms): 124 to 1,784 s each on 16 vCPUs (AMD EPYC, Intel Xeon).", "vibrations by B3LYP-D4 in C-PCM water, in PySCF, 7 runs (27 atoms): 524 to 687 s each on 32 vCPUs (AMD EPYC, Intel Xeon).", "def2-TZVPD single points in PySCF, in four functionals in SMD water, and in ωB97M-V also in C-PCM and a vacuum, 9 runs (27 atoms): 612 to 748 s each on 8 vCPUs (AMD EPYC, Intel Xeon).", "relaxation of the lowest candidates by B3LYP-D4 in C-PCM water, in PySCF (16 atoms): 190 s on 8 vCPUs (AMD EPYC).", "vibrations by B3LYP-D4 in C-PCM water, in PySCF (16 atoms): 237 s on 16 vCPUs (AMD EPYC).", "relaxation of the lowest candidates by B3LYP-D4 in C-PCM water, in PySCF, 4 runs (2 to 11 atoms): 16 to 324 s each on 4 vCPUs (AMD EPYC).", "vibrations by B3LYP-D4 in C-PCM water, in PySCF, 4 runs (2 to 11 atoms): 7 to 170 s each on 4 vCPUs (AMD EPYC).", "search by a learned potential (OrbMol-v2) plus a model of solvation, 3 runs (2 to 9 atoms): 9 to 286 s each on 4 vCPUs (AMD EPYC).", "def2-TZVPD single points in PySCF, in four functionals in SMD water, and in ωB97M-V also in C-PCM and a vacuum, 5 runs (2 to 16 atoms): 9 to 324 s each on 4 vCPUs (AMD EPYC, Intel Xeon)."]}